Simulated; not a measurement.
{"step": "CH3CH2CH2CH* → CH3CH2CH2C* + H*", "face": "NiSi(111)", "about": "Part of a network of reactions for the thermal atomic layer deposition of NiSi on itself. The slab was cut from the crystal at rev-vdW-DF2's lattice (a = 5.156, b = 3.364, c = 5.600 Å), and is 8.2 Å thick, with its lowest 57% of atoms held and Ni and Si outermost. In rev-vdW-DF2 it had the lowest surface energy, by only 1 to 3%, of 39 endings of 9 low-index faces that aren't polar, each in its smallest cell, at chemical potentials midway between those of the film's equilibria with its two neighbouring solids. In rev-vdW-DF2's tests of this slab with Cl, CO and an adatom, a finer k-mesh than the energies' moved an energy of adsorption by up to 0.01 eV (0.8%), a wider cell (where the site was the same) by 0.009 eV (0.7%), and more held layers by 0.03 eV (2.3%), where the percentages are of those energies' mean size.", "method": "Plane-wave PAW DFT in our DFT code. rev-vdW-DF2 made the structures and vibrations, from starts that learned potentials proposed, and r²SCAN+rVV10, optB88-vdW and RPBE are single points on those structures. optB88-vdW is close kin to rev-vdW-DF2, so their agreement shows little, and RPBE has no dispersion, so it binds large fragments too weakly. A star marks what is adsorbed. Each fragment is alone in its cell on a clean face, where a film that grows is crowded and rough. Energies are electronic, with no zero-point energy unless they say so. The slab is Ni42Si48, with its lowest 51 atoms held, in a cell of 1.16 nm² by 25 Å, with a dipole correction. Its k-mesh is 2×2 shifted for structures and 3×3 shifted for energies, which are extrapolated from a Gaussian smearing of 0.2 eV. Each energy had a search for lower electronic states. rev-vdW-DF2's also tested for a magnet, and the other methods have spin only where it found one. Wavenumbers are with the slab held still, so by the reduced mass the stretch of a bond to one of its atoms is too low, by up to about half where that atom is much the lighter. Reactants and products are each at their lowest found, and apart, from runs that aren't among those timed here. Atoms count as bonded within 1.22 times the sum of their covalent radii plus 0.1 Å, and hollows of different stacking aren't told apart.", "search": "The learned potential PET-MAD began 18 scans and 40 guesses with the bonds half made, and refined the lowest, which it also tried at 24 other places. Another learned potential climbed from 32 copies of the lowest tops. DFT tried 3 of the lowest paths, and a lower one may exist. Moves between sites and conformers are taken to be faster than the step. One calculator jumped between all these structures, which is the likely cause of any warning on its trajectory's energy.", "known_errors": ["Against 15 barriers of small molecules on Ru, Rh, Ir and NiAl, derived from measurements (three are those of functionals that match molecular beams, one of them RPBE), the mean absolute error was 0.41 eV (46% of the mean size) in rev-vdW-DF2, 0.50 (55%) in r²SCAN+rVV10, 0.35 (39%) in optB88-vdW and 0.16 (18%) in RPBE. On average rev-vdW-DF2 put the 7 from the gas 0.56 eV (77%) too low, the 5 splittings on the surface 0.29 eV (31%) too low and the 3 recombinations 0.28 eV (22%) too high. In rev-vdW-DF2, 29 differences between them of over 0.2 eV (0.87 on average) were 58% off, and 86% had the right sign. So rev-vdW-DF2 missed our pass mark (0.2 eV and 25%, with differences under 50% off and 85% right in sign). RPBE met it. Trends between faces are barely tested. No measured case had a halogen, a precursor or a large ligand, or was on Mo or a silicide.", "A random 162 steps were searched again on PET-MAD alone, about three times as hard and from another seed. In rev-vdW-DF2 its top was over 0.1 eV lower (about 14% of a typical barrier) in 24, and that much higher in 11. Only 10 of the lower ones were converged saddles that lead to the products, and those were at most 0.5 eV lower.", "As a test of the program alone, VASP made r²SCAN+rVV10 single points on the same structures for 1099 steps of smaller fragments without spin. Its barriers differed from our DFT code's by a mean 0.004 eV (0.6% of their mean size), and by at most 0.03."], "outcome": "The top is a saddle that was converged on DFT's forces, with a negative curvature along its mode. DFT relaxations from its two sides gave the structures before and after it. Those could stop at 0.05 eV/Å, so either may be a shelf and no true minimum.", "top_above_the_reactants_eV": {"rev-vdW-DF2": 1.14, "r²SCAN+rVV10": 1.19, "optB88-vdW": 1.14, "RPBE": 1.22, "range": "0.08 eV, 7% of their mean size (0.05 eV without RPBE)"}, "reaction_energy_eV": {"rev-vdW-DF2": 0.04, "r²SCAN+rVV10": -0.01, "optB88-vdW": 0.05, "RPBE": 0.1, "range": "0.11 eV, of values near zero (0.06 eV without RPBE)", "signs": "too near zero to tell"}, "rates": {"about": "By transition-state theory, at kT/h over the highest in free energy of the top and the two sides, with no tunnelling, diffusion or count of equivalent paths. Where two fragments meet, a constant is per site, and is to be multiplied by both coverages. The adsorbate's atoms vibrate harmonically on a rigid slab, with imaginary modes and those under 50 cm⁻¹ raised to that, which understates the entropy of what is loosely bound.", "°C": [200, 300, 400], "forward": {"rev-vdW-DF2_zero_point_change_to_the_top_eV": -0.17, "rev-vdW-DF2_prefactor_over_the_top_at_300_°C_per_s": "8.4e+12", "log10_rate_constant_per_s": {"rev-vdW-DF2": [2.5, 4.4, 5.7], "r²SCAN+rVV10": [1.9, 3.9, 5.3], "optB88-vdW": [2.5, 4.4, 5.7], "RPBE": [1.7, 3.7, 5.1], "range": [0.8, 0.7, 0.6], "range_without_RPBE": [0.6, 0.5, 0.4]}}, "backward": {"rev-vdW-DF2_zero_point_change_to_the_top_eV": -0.05, "rev-vdW-DF2_prefactor_over_the_top_at_300_°C_per_s": "4.3e+12", "log10_rate_constant_per_s": {"rev-vdW-DF2": [1.5, 3.5, 4.8], "r²SCAN+rVV10": [0.4, 2.5, 4.0], "optB88-vdW": [1.6, 3.5, 4.9], "RPBE": [1.3, 3.3, 4.7], "range": [1.2, 1.0, 0.9], "range_without_RPBE": [1.2, 1.0, 0.9]}}}, "in_rev-vdW-DF2": {"apart": {"CH3CH2CH2CH*": "C to 2 Si", "CH3CH2CH2C*": "C to 3 Si", "H*": "H to 1 Si"}, "along_the_path": {"before": {"eV_against_the_top_on_the_structures_mesh": -1.15, "parting_C1–H2_Å": 1.11, "bonded": "C to 2 Si"}, "top": {"eV_against_the_top_on_the_structures_mesh": 0.0, "parting_C1–H2_Å": 1.75, "bonded": "C to 2 Si; H to 1 Si"}, "after": {"eV_against_the_top_on_the_structures_mesh": -0.95, "parting_C1–H2_Å": 3.98, "bonded": "C to 3 Si; H to 1 Si"}}, "at_the_top": {"bonds_to_the_slab_Å": {"C1–Si(s)": [1.86, 1.89], "H2–Si(s)": [1.63]}, "own_bonds_Å": {"C1–C3": 1.5, "C3–C6": 1.53, "C6–C9": 1.53}, "bader_charge_e": -1.71, "bader_charges_e": {"C1": -1.43, "C3": 0.06, "C6": 0.06, "C9": 0.03}, "work_function_eV": {"clean": 4.92, "with_it": 4.57}, "largest_move_of_a_slab_atom_Å": 0.22, "wavenumbers_cm-1": "1047i 31 73 108 131 193 254 343 384 452 628 699 759 812 861 996 1031 1073 1090 1194 1239 1301 1322 1362 1389 1427 1433 1443 1446 2876 2895 2922 2935 2959 2995 3007", "structure_Å": "C1 0.00 0.00 1.01; H2 1.36 1.09 1.20; C3 -0.43 -0.32 2.41; H4 -0.98 -1.28 2.39; H5 0.47 -0.51 3.02; C6 -1.30 0.75 3.10; H7 -1.63 0.35 4.07; H8 -2.21 0.91 2.50; C9 -0.58 2.08 3.31; H10 0.34 1.95 3.91; H11 -0.29 2.54 2.35; H12 -1.22 2.80 3.83; Si(s) -0.80 1.05 -0.29; Si(s) 0.92 -1.12 -0.21; Si(s) 2.34 1.63 0.01"}}, "run_times": ["a search for a fragment's poses with the learned potential PET-MAD (102 atoms): 854 s on 16 vCPUs (AMD EPYC).", "a search for a step's saddles with the learned potential PET-MAD (102 atoms): 1,627 s on 16 vCPUs (AMD EPYC).", "rev-vdW-DF2 search for a saddle and its ends in our DFT code, with the learned potential PET-MAD choosing the steps (102 atoms): 1,103 s on 16 vCPUs (AMD EPYC).", "rev-vdW-DF2 relaxation of a slab in our DFT code (90 atoms): 40 s on 16 vCPUs (AMD EPYC).", "rev-vdW-DF2 single point on a slab in our DFT code, with a search for lower electronic states, 3 runs (90 to 102 atoms): 27 to 255 s each on 16 vCPUs (AMD EPYC).", "r²SCAN+rVV10 single point on a slab in our DFT code, with a search for lower electronic states, 2 runs (90 to 102 atoms): 126 to 177 s each on 16 vCPUs (AMD EPYC).", "optB88-vdW single point on a slab in our DFT code, with a search for lower electronic states, 2 runs (90 to 102 atoms): 44 to 69 s each on 16 vCPUs (AMD EPYC).", "RPBE single point on a slab in our DFT code, with a search for lower electronic states, 2 runs (90 to 102 atoms): 29 to 46 s each on 16 vCPUs (AMD EPYC).", "searches for saddles and their ends with a learned potential, and not DFT (102 atoms): 27 s on one shared H100.", "rev-vdW-DF2 force constants of an adsorbate by finite differences in our DFT code, 2 runs (102 atoms): 590 to 753 s each on 16 vCPUs (AMD EPYC)."]}